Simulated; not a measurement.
{"formula": "K2CaCdSb2", "space_group": "P-4m2", "property": "band gap", "method": {"name": "HSE06, without phonons or spin–orbit coupling, but for the values that name the coupling", "program": "dft", "known_error": "In our tests on 150 semiconductors to which it gave 1 to 4 eV, HSE06 missed the measured gap by 0.3 eV on average, and was up to about 1 eV too narrow in ionic ones."}, "notes": ["The change that spin–orbit coupling makes to the gap is from HSE06 made self-consistent with it.", "In our tests on 16 gaps under 4 eV, HSE06 with the coupling was 0.2 eV narrower than measured on average, and it can be 1 eV narrower in an ionic crystal."], "structure": {"cell": {"a": 4.954, "c": 8.315}, "sites": [["K", "2g", 0, 0.5, 0.354], ["Ca", "1a", 0, 0, 0], ["Cd", "1b", 0.5, 0.5, 0], ["Sb", "2g", 0, 0.5, 0.7866]], "relaxed_in": "r²SCAN+rVV10", "starting_structure": "a calculated one from the Open Quantum Materials Database"}, "values": {"band_gap_eV": 1.37, "gap_type": "direct", "valence_top_at": "Γ", "conduction_bottom_at": "Γ", "least_direct_gap_eV": 1.37, "band_gap_with_spin_orbit_eV": 1.19, "least_direct_gap_with_spin_orbit_eV": 1.19}, "ground_state": {"method": "r²SCAN+rVV10", "program": "dft", "energy_above_hull_meV_per_atom": 0, "band_gap_eV": 1.13, "band_gap_with_spin_orbit_eV": 0.98, "magnetic_order": "none"}, "run_times": {"this_property": ["HSE06 single point with band energies (6 atoms, 72 k-points, bands at 3 k-points): 14 s on 16 vCPUs (Intel Xeon).", "HSE06 single point (6 atoms, 18 k-points): 8 s on 16 vCPUs (AMD EPYC).", "HSE06+SOC single point (6 atoms, 18 k-points): 21 s on 16 vCPUs (AMD EPYC).", "Together these used 11 vCPU-minutes."]}}